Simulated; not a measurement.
{"material": "amorphous SiO₂/largely crystalline HfO₂ with an oxide layer of Ac, at 10.9×10¹⁴ cations/cm²", "family": "thinner and thicker dipole layers between amorphous silica and largely crystalline hafnia", "design": {"dopant": "Ac", "codopant": null, "share": 50, "cations": 12}, "added_cations_1e14_per_cm2": {"Ac": 10.88}, "method": "Learned potentials made this structure. NEP89 quenched the two films, and PET-MAD relaxed them, and then, with every mass set to 25 u, melted the middle of the stack at 5000 K, held it at 3200 K for 4.5 ps, cooled it to 1400 K in 9 ps and then to 100 K, and relaxed it. r²SCAN at 500 eV (PAW, Γ point, dipole correction) then relaxed it for up to 12 steps, towards 0.12 eV/Å. Atoms tagged 0 stayed where the potentials put them, and those tagged 2 moved as one body. The undoped stacks' and crystalline oxides' values were calculated beforehand in the DFT code, with the same PAW files. A threshold shift is the vacuum step of a blank, which is the same stack with a layer of HfO₂, less this stack's. The blank's layer has as many cations as this one. What HSE06 adds to the blank is taken from a blank with eight. No cell was tested for whether bonds still join the silica to the hafnia.", "check_against_measurements": "At this dose the method failed its check. With La, Al and Y, mean shifts from the blank were 0.37 V off, where predicting no shift gives 0.29, though the three came out in the measured order. From the stack with no layer, which wasn't the check's zero, they were 0.20 V off. The measured values were interpolated or scaled from other doses, and the other elements and quantities are unchecked at this one. No measured shift was compared for Ac.", "limits": "There is no silicon channel, gate metal or fixed charge, and the layer was put at the interface by hand. The potentials have no explicit long-range electrostatics. PET-MAD's energies favour large dipoles more than r²SCAN's do, so it probably exaggerates differences between layers. The slab's free faces can set its gap. The melt's height is fixed by an assumed volume for each oxide, which the added thickness mostly repeats.", "note": "This is one small glass. Its step scatters from glass to glass by 0.6 to 1.2 V, depending on the layer, so only the mean of many is a prediction. A state's shares are as the DFT code divides it among the atoms, and another division would give other shares.", "zero_of_the_shifts": "The blank only adds HfO₂ to HfO₂, which should shift nothing, yet its vacuum step lies 0.41 ± 0.05 V from that of the stack with no layer, for an unknown cause. So the zero of these shifts is unsure by about that much, and those from the blank were mostly more negative than the measured ones.", "threshold_shift_of_all_cells_V": {"mean": -0.761, "standard_error": 0.081, "cells": 127, "mean_from_the_stack_with_no_layer": -0.349}, "r2SCAN": {"vacuum_step_hafnia_less_silica_eV": 0.62, "slab_gap_eV": 3.105, "highest_filled_state_shares": {"O": 0.94, "Si": 0.0, "Hf": 0.02, "Ac": 0.04}, "lowest_empty_state_shares": {"O": 0.61, "Si": 0.34, "Hf": 0.0, "Ac": 0.05}, "threshold_shift_V": -2.413, "largest_force_left_eV_per_angstrom": 0.079, "dopants": {"Ac": {"effective_coordination_number": 6.31, "oxygen_bond_angstrom": 2.592, "share_of_its_oxygens_on_Si": 0.45, "share_of_its_oxygens_on_Hf": 0.48}}, "Si_O_Si_bridges": 41, "oxygens_on_one_Si": 14, "O_O_bonds": 0}, "structure_from_the_learned_potentials": {"cell_angstrom": [10.5, 10.5, 32.0], "elements": "O O O O O O Si Si Si O O O Si O Si Si Si Si O O O O O Si O O O Si O O Si O O O Si O O O Si O O Si O O O O O Si Si O Si O O O O O Si O O Si O Si O Si Si Si O O Si O O O O Hf Hf O Hf Hf O O Hf O O O Hf O O O O O O O Hf O Hf O O O O O Hf Hf O O O Hf Hf Hf O Hf O Hf O O O Hf O Hf O O O O O Hf O O O O O Hf O O Hf O Hf O O O Hf O O Hf Hf O Ac Ac Ac O O O Ac Ac O O Ac O Ac O Ac O O O Ac O Ac O O O O Ac O Ac O O", "tags": "110011000000110100011000011101011011011011000001000010111000010101010111122221121222212121222121212221222112111121121212212111122212111111112212111111111111111111111111111111", "positions_angstrom": [[10.098, 2.523, 12.807], [4.91, 6.123, 13.884], [2.245, 6.961, 6.236], [9.739, 0.756, 5.449], [7.821, 1.819, 11.531], [7.371, 10.12, 10.159], [4.377, 3.445, 7.017], [8.325, 4.834, 6.797], [2.793, 5.748, 7.164], [3.972, 4.904, 6.385], [1.731, 2.239, 9.087], [9.006, 8.667, 5.777], [6.65, 10.306, 16.368], [6.668, 10.239, 12.706], [6.05, 4.673, 9.025], [7.781, 0.207, 11.624], [5.438, 9.182, 6.853], [8.047, 7.608, 6.574], [8.058, 1.578, 7.22], [2.694, 4.591, 10.368], [4.225, 6.545, 11.166], [2.16, 9.079, 7.986], [0.265, 2.458, 7.026], [9.608, 6.411, 8.808], [4.755, 3.789, 8.577], [4.143, 0.657, 13.246], [4.701, 8.563, 12.72], [4.202, 7.016, 12.757], [3.973, 8.956, 6.178], [6.529, 3.429, 10.006], [6.451, 1.424, 7.097], [9.185, 10.089, 12.05], [5.717, 3.193, 12.5], [10.213, 9.863, 7.656], [0.213, 9.69, 11.697], [1.151, 1.663, 14.768], [1.187, 9.284, 5.579], [6.526, 5.909, 9.99], [7.731, 5.996, 11.151], [9.506, 5.06, 7.91], [9.223, 6.072, 10.337], [0.958, 1.762, 13.175], [5.422, 9.258, 8.496], [1.712, 4.614, 7.636], [3.032, 2.526, 6.903], [6.487, 8.022, 6.447], [5.645, 2.652, 6.385], [3.04, 6.143, 10.11], [9.346, 2.083, 6.36], [3.34, 6.514, 8.476], [2.411, 8.58, 6.45], [6.914, 4.845, 7.644], [7.156, 5.831, 15.728], [8.411, 7.38, 8.183], [0.5, 9.525, 10.119], [1.731, 6.934, 10.717], [1.274, 6.947, 12.291], [0.404, 7.352, 8.579], [8.251, 6.157, 5.86], [1.647, 2.975, 7.658], [6.047, 0.08, 6.294], [5.037, 10.115, 12.476], [5.942, 1.275, 8.63], [6.987, 3.202, 11.539], [10.173, 9.781, 6.035], [5.919, 10.383, 9.506], [8.738, 3.546, 5.876], [4.895, 0.046, 10.798], [0.667, 8.96, 8.6], [8.0, 4.47, 11.803], [0.39, 8.287, 12.49], [7.594, 7.074, 12.264], [0.959, 10.383, 17.222], [2.072, 4.489, 25.019], [9.069, 4.483, 25.025], [0.32, 0.348, 24.727], [0.325, 7.072, 26.12], [5.389, 5.58, 19.902], [0.383, 10.228, 20.847], [7.323, 5.598, 24.74], [1.138, 8.188, 16.799], [7.323, 0.349, 24.734], [5.574, 5.929, 26.551], [0.304, 3.069, 24.536], [3.821, 1.82, 26.12], [1.48, 8.437, 18.787], [2.07, 0.68, 26.537], [0.463, 4.474, 20.565], [5.569, 3.117, 26.504], [5.172, 1.653, 22.365], [2.08, 8.372, 26.483], [3.839, 8.322, 24.532], [0.316, 1.821, 26.119], [4.137, 3.886, 20.471], [3.83, 7.075, 26.119], [8.083, 0.038, 15.651], [9.076, 8.37, 26.497], [9.242, 4.445, 22.8], [2.076, 5.933, 26.543], [2.064, 3.119, 26.486], [5.576, 9.734, 25.015], [0.335, 8.868, 22.283], [9.072, 0.674, 26.545], [3.825, 0.349, 24.725], [5.58, 8.371, 26.495], [6.931, 0.355, 21.99], [3.763, 0.08, 22.222], [5.575, 4.484, 25.028], [1.995, 6.323, 16.607], [3.848, 3.277, 22.373], [2.068, 4.45, 22.851], [7.346, 3.993, 22.12], [5.567, 0.674, 26.543], [8.065, 2.026, 21.799], [3.125, 9.863, 20.482], [7.319, 1.821, 26.127], [3.433, 6.058, 19.114], [9.071, 9.734, 25.018], [3.091, 1.49, 18.316], [9.078, 5.927, 26.549], [3.829, 3.07, 24.538], [8.974, 9.716, 22.891], [3.827, 5.596, 24.735], [6.027, 8.846, 19.425], [0.528, 1.87, 19.278], [5.537, 4.317, 22.91], [0.318, 3.764, 16.876], [9.063, 3.118, 26.503], [7.317, 3.067, 24.542], [2.074, 9.738, 25.012], [5.505, 4.688, 17.989], [0.322, 5.595, 24.734], [2.982, 7.786, 20.026], [5.62, 1.103, 16.267], [0.482, 5.554, 22.166], [6.895, 4.019, 20.155], [1.532, 7.264, 21.507], [9.573, 7.154, 22.275], [1.646, 0.194, 19.136], [5.56, 9.649, 22.906], [0.319, 8.32, 24.534], [7.328, 7.074, 26.126], [7.671, 7.686, 22.496], [7.329, 8.319, 24.537], [8.101, 5.185, 17.796], [4.456, 7.081, 16.655], [9.715, 1.602, 16.8], [7.757, 2.928, 17.38], [2.058, 9.701, 22.956], [2.056, 2.782, 12.473], [1.534, 4.593, 15.015], [3.214, 0.624, 15.78], [5.856, 0.291, 20.319], [3.578, 3.609, 15.613], [7.967, 7.875, 14.589], [6.593, 6.963, 18.775], [2.016, 3.865, 18.768], [0.511, 5.6, 12.713], [5.712, 2.198, 18.703], [7.408, 8.958, 21.03], [9.886, 7.713, 15.991], [7.022, 6.05, 21.649], [3.676, 2.411, 10.782], [2.757, 8.805, 15.822], [0.226, 3.888, 11.026], [6.869, 10.066, 17.976], [1.146, 0.337, 12.354], [2.564, 1.738, 21.98], [4.296, 8.658, 18.414], [0.081, 2.036, 21.92], [6.004, 8.925, 15.737], [5.73, 3.936, 14.921], [2.61, 7.006, 13.21], [4.88, 7.514, 20.738]]}, "structure_after_r2SCAN": {"cell_angstrom": [10.5, 10.5, 32.0], "elements": "O O O O O O Si Si Si O O O Si O Si Si Si Si O O O O O Si O O O Si O O Si O O O Si O O O Si O O Si O O O O O Si Si O Si O O O O O Si O O Si O Si O Si Si Si O O Si O O O O Hf Hf O Hf Hf O O Hf O O O Hf O O O O O O O Hf O Hf O O O O O Hf Hf O O O Hf Hf Hf O Hf O Hf O O O Hf O Hf O O O O O Hf O O O O O Hf O O Hf O Hf O O O Hf O O Hf Hf O Ac Ac Ac O O O Ac Ac O O Ac O Ac O Ac O O O Ac O Ac O O O O Ac O Ac O O", "tags": "110011000000110100011000011101011011011011000001000010111000010101010111122221121222212121222121212221222112111121121212212111122212111111112212111111111111111111111111111111", "positions_angstrom": [[10.124, 2.553, 12.826], [4.939, 6.077, 13.74], [2.245, 6.961, 6.236], [9.739, 0.756, 5.449], [7.954, 1.887, 11.432], [7.44, 10.171, 10.096], [4.377, 3.445, 7.017], [8.325, 4.834, 6.797], [2.793, 5.748, 7.164], [3.972, 4.904, 6.385], [1.731, 2.239, 9.087], [9.006, 8.667, 5.777], [7.187, 10.513, 15.93], [6.694, 10.342, 12.615], [6.05, 4.673, 9.025], [7.837, 0.281, 11.567], [5.438, 9.182, 6.853], [8.047, 7.608, 6.574], [8.058, 1.578, 7.22], [2.646, 4.636, 10.365], [4.258, 6.59, 11.086], [2.16, 9.079, 7.986], [0.265, 2.458, 7.026], [9.608, 6.411, 8.808], [4.755, 3.789, 8.577], [4.132, 0.703, 12.996], [4.764, 8.578, 12.653], [4.255, 7.035, 12.677], [3.973, 8.956, 6.178], [6.71, 3.44, 9.876], [6.451, 1.424, 7.097], [9.229, 10.13, 11.996], [5.706, 3.115, 12.309], [10.213, 9.863, 7.656], [0.266, 9.779, 11.66], [1.373, 1.697, 14.679], [1.187, 9.284, 5.579], [6.494, 5.921, 9.966], [7.706, 6.044, 11.122], [9.506, 5.06, 7.91], [9.213, 6.038, 10.308], [1.017, 1.836, 13.14], [5.422, 9.258, 8.496], [1.712, 4.614, 7.636], [3.032, 2.526, 6.903], [6.487, 8.022, 6.447], [5.645, 2.652, 6.385], [3.036, 6.165, 10.104], [9.346, 2.083, 6.36], [3.34, 6.514, 8.476], [2.411, 8.58, 6.45], [6.914, 4.845, 7.644], [7.645, 6.024, 15.298], [8.411, 7.38, 8.183], [0.524, 9.568, 10.084], [1.772, 7.061, 10.648], [1.303, 7.02, 12.211], [0.404, 7.352, 8.579], [8.251, 6.157, 5.86], [1.647, 2.975, 7.658], [6.047, 0.08, 6.294], [5.084, 10.114, 12.369], [5.942, 1.275, 8.63], [7.028, 3.223, 11.449], [10.173, 9.781, 6.035], [5.967, 10.378, 9.485], [8.738, 3.546, 5.876], [4.92, -0.009, 10.715], [0.667, 8.96, 8.6], [7.928, 4.545, 11.833], [0.453, 8.385, 12.474], [7.637, 7.256, 12.081], [1.481, 10.417, 16.891], [2.771, 4.664, 24.441], [9.768, 4.658, 24.447], [1.019, 0.523, 24.149], [1.024, 7.248, 25.542], [6.084, 5.752, 19.324], [0.986, 10.403, 20.373], [8.022, 5.773, 24.162], [1.706, 8.2, 16.49], [8.022, 0.524, 24.156], [6.273, 6.104, 25.973], [1.003, 3.244, 23.958], [4.52, 1.995, 25.542], [2.086, 8.486, 18.438], [2.769, 0.855, 25.959], [1.132, 4.709, 20.012], [6.268, 3.292, 25.926], [5.922, 1.849, 21.879], [2.779, 8.548, 25.905], [4.538, 8.497, 23.954], [1.015, 1.996, 25.541], [4.866, 3.987, 19.915], [4.529, 7.25, 25.541], [8.639, 0.132, 15.216], [9.774, 8.545, 25.919], [9.918, 4.606, 22.237], [2.775, 6.108, 25.965], [2.762, 3.294, 25.908], [6.274, 9.909, 24.437], [1.041, 9.026, 21.76], [9.77, 0.85, 25.967], [4.523, 0.524, 24.147], [6.279, 8.546, 25.917], [7.657, 0.52, 21.47], [4.525, 0.26, 21.617], [6.274, 4.659, 24.45], [2.58, 6.345, 16.399], [4.551, 3.439, 21.807], [2.758, 4.602, 22.282], [8.037, 4.19, 21.51], [6.265, 0.849, 25.965], [8.71, 2.203, 21.123], [3.715, 9.967, 20.005], [8.018, 1.996, 25.549], [4.12, 6.199, 18.719], [9.77, 9.909, 24.44], [3.736, 1.545, 17.966], [9.777, 6.102, 25.971], [4.528, 3.245, 23.961], [9.62, 9.909, 22.339], [4.526, 5.772, 24.157], [6.648, 9.006, 18.896], [1.161, 2.024, 18.829], [6.238, 4.517, 22.33], [0.619, 4.031, 16.544], [9.761, 3.293, 25.925], [8.016, 3.242, 23.964], [2.772, 9.913, 24.434], [5.976, 4.818, 17.421], [1.02, 5.77, 24.156], [3.671, 7.934, 19.58], [6.134, 1.272, 15.753], [1.159, 5.74, 21.611], [7.594, 4.221, 19.542], [2.231, 7.432, 21.074], [10.23, 7.349, 21.724], [2.246, 0.307, 18.729], [6.31, 9.785, 22.377], [1.018, 8.495, 23.956], [8.026, 7.249, 25.548], [8.327, 7.903, 21.884], [8.028, 8.494, 23.959], [8.909, 5.382, 17.22], [5.072, 7.175, 16.215], [10.165, 1.714, 16.581], [8.153, 3.167, 16.641], [2.767, 9.902, 22.401], [2.064, 2.909, 12.444], [1.996, 4.72, 14.721], [3.63, 0.752, 15.533], [6.285, 0.343, 19.956], [3.869, 3.505, 15.574], [8.557, 8.047, 14.308], [7.207, 7.138, 18.202], [2.751, 4.063, 18.171], [0.493, 5.702, 12.599], [6.274, 2.31, 18.339], [8.14, 9.185, 20.406], [10.422, 7.544, 15.814], [7.758, 6.229, 21.076], [3.715, 2.366, 10.882], [3.242, 8.831, 15.438], [0.207, 3.885, 10.995], [7.451, 10.439, 17.568], [1.207, 0.451, 12.227], [3.315, 1.895, 21.361], [4.89, 8.834, 17.976], [0.777, 2.265, 21.33], [6.555, 9.087, 15.43], [6.24, 3.905, 15.004], [2.649, 7.03, 13.108], [5.613, 7.697, 20.257]]}, "run_times": ["melt and quench of 2 cells with the learned potential PET-MAD, 64 runs (174 atoms): 2,699 to 5,147 s each on 4 vCPUs (AMD EPYC, Intel Xeon).", "r²SCAN relaxation, 128 runs (174 atoms): 419 to 4,135 s each on 16 vCPUs (AMD EPYC, Intel Xeon).", "a step, with no result as it stopped with an error, 8 runs: 7 to 9 s each on 16 vCPUs (AMD EPYC, Intel Xeon)."]}